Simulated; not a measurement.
{"formula": "Fe3Se8", "space_group": "R-3", "property": "Bader charges", "method": {"name": "r²SCAN, with Bader's analysis of the density", "program": "our DFT code", "known_error": "In our tests on over 100 crystals, our DFT code's and VASP's mean charges of an element differed by 0.01 e in the median, and by about 0.3 e at most, in perchlorates, where our DFT code's match a calculation with all the electrons."}, "notes": ["Sites are numbered by element in the order of the structure's list, and are given only where an element's atoms differ by 0.05 e or more.", "A range is over the atoms of one site, which the magnetic order or its distortion makes unlike.", "A Bader charge is not an oxidation state: in a salt it's usually smaller, and in an alloy it also counts how the atoms share the space.", "Our own script averages the atoms' charges, and gives any maximum of the density on a bond between two like atoms of a non-metal or metalloid to those atoms.", "Electrons between the atoms, as in an electride, count as an atom's unless the density has a maximum there.", "The remaining notes are on the crystal's structure and ground state.", "Without a U, r²SCAN can turn an insulating sulfide or selenide with moments into a metal, as r²SCAN did GaV₄S₈ in our tests, though most such metals had no gap in HSE06 either.", "r²SCAN can give a metal moments that are too large, or that the real one lacks, and can choose the wrong order."], "caution": "The crystal's structure or ground state is in some doubt; see the notes after the results.", "structure": {"cell": {"a": 8.701, "c": 10.538}, "sites": [["Fe", "9d", 0.5, 0, 0.5], ["Se", "6c", 0, 0, 0.1152], ["Se", "18f", 0.0179, 0.265, 0.3684]], "relaxed_in": "r²SCAN", "starting_structure": "a calculated one from the Alexandria database"}, "values": {"mean_charges_e": {"Fe": 0.98, "Se": -0.37}, "charges_of_unlike_sites_e": {"Fe": {"from": 0.94, "to": 1.01}, "Se1": -0.43, "Se2": -0.35}, "mean_basin_volumes_Å3": {"Fe": 11.4, "Se": 24.5}}, "ground_state": {"method": "r²SCAN", "program": "our DFT code", "energy_above_hull_meV_per_atom": 66, "magnetic_order": "ferrimagnetic", "kind_of_order_is_decided_in_this_method": false}, "notes_on_the_results": {"notes": ["The remaining notes are on the crystal's structure and ground state.", "The magnetic order is undecided, since the lowest states are too close to rank with confidence.", "In its magnetic order, a distortion strains the crystal by up to 0.3% and shifts atoms by up to 0.04 Å, which is averaged out in the structure that is given."]}, "run_times": {"this_property": ["Our DFT code, r²SCAN single point with Bader charges (11 atoms, 384 k-points, spin-polarised): 2.4 min on 16 vCPUs (AMD EPYC)."]}}